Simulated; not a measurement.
{"formula": "TiNb2Ge2", "space_group": "P4/mbm", "property": "relaxed structure and formation energy", "method": {"name": "r²SCAN", "program": "dft", "known_error": "On alloys and other crystals with few anions or none in our tests, it missed measured formation enthalpies by 0.05 eV per atom and volumes by 1.5% on average. Its competing phases and elements may have used any of our builds. Put on one zero, their energies agreed within 0.13 meV per atom in nine of ten, but about one magnetic run in fifty ended in another state."}, "notes": ["A learned potential took the relaxation's first steps, and DFT finished it. No distortion of lower symmetry was looked for, except any that an order of spins or orbitals brings, so the crystal may be unstable against one.", "The hull is built from a list of measured and predicted phases of these elements, in the same method. Most of those were relaxed by a learned potential and then loosely by DFT, which in a few left the potential's cell as it was.", "In our tests the cohesive energies of 22 transition metals missed by 0.4 eV per atom on average, and a compound carries its elements' errors in proportion.", "The states at the Fermi level are averaged over about 0.1 eV.", "The formation energy is relative to ω-Ti (lower in r²SCAN than its usual form), bcc Nb and diamond Ge.", "Our list of phases has no other structure of this formula, so none was compared."], "values": {"formation_energy_eV_per_atom": -0.612, "energy_above_hull_meV_per_atom": 21, "cohesive_energy_eV_per_atom": 5.67, "band_gap_eV": 0.0, "states_at_fermi_level_per_eV_per_atom": 0.27, "unenhanced_sommerfeld_coefficient_mJ_per_K2_per_mol_of_atoms": 0.64, "density_g_per_cm3": 7.67, "volume_Å3_per_atom": 16.41, "magnetic_order": "none", "dimensions_of_bonding": 3, "is_polar": false, "nearest_neighbours_Å": {"Ge–Ge": 2.55, "Nb–Ge": 2.6, "Ti–Ge": 2.65}, "neighbours": {"Ti": "4 Ge at 2.65 Å and 8 Nb at 3.09 Å [distorted cuboctahedron]", "Nb": "6 Ge (2 at 2.60 and 4 at 2.73 Å), 4 Ti at 3.09 Å and 7 Nb (1 at 3.25, 4 at 3.56 and 2 at 3.57 Å)", "Ge": "1 Ge at 2.55 Å, 6 Nb (2 at 2.60 and 4 at 2.73 Å) and 2 Ti at 2.65 Å"}, "shortest_distances_of_other_pairs_Å": {"Ti–Ti": 3.57}, "lowest_mixture_of_other_formulas": [{"formula": "Ti3Nb7Ge6", "space_group": "Cm", "share_of_atoms": 0.427, "formation_energy_eV_per_atom": -0.641, "structure_is_from": "our own calculations"}, {"formula": "Ti3Nb2Ge4", "space_group": "Pnma", "share_of_atoms": 0.36, "formation_energy_eV_per_atom": -0.669, "structure_is_by_analogy": true}, {"formula": "Nb5Ge3", "space_group": "I4/mcm", "share_of_atoms": 0.213, "formation_energy_eV_per_atom": -0.555, "structure_is_from": "Alexandria"}], "energy_above_that_mixture_meV_per_atom": 21}, "structure": {"cell": {"a": 6.776, "c": 3.575}, "sites": [["Ti", "2a", 0, 0, 0], ["Nb", "4h", 0.1694, 0.6694, 0.5], ["Ge", "4g", 0.3671, 0.8671, 0]], "relaxed_in": "r²SCAN", "before_relaxation": {"source": "a calculated one from the Alexandria database", "space_group": "P4/mbm", "cell": {"a": 6.82, "c": 3.588}, "sites": [["Ti", "2a", 0, 0, 0], ["Nb", "4h", 0.1691, 0.6691, 0.5], ["Ge", "4g", 0.3665, 0.8665, 0]]}}, "notes_on_the_results": {"notes": ["The relaxed crystal is itself among the listed phases, one from Alexandria.", "No lower state came from starting with parallel or opposed spins.", "It has no gap, as the valence and conduction bands overlap, by at least 0.69 eV."]}, "run_times": {"relaxation_and_ground_state": ["The learned potential PET-MAD, first guess at the structure, which DFT may not use (10 atoms): 9 s on 4 vCPUs (AMD EPYC).", "r²SCAN single point, 9 runs: from 9 s (10 atoms, 192 k-points, light settings) to 29 s (20 atoms, 96 k-points, spin-polarised, light settings) on 4 vCPUs (AMD EPYC), summing to 2.4 min.", "r²SCAN single point, 2 runs (20 atoms, 96 k-points, spin-polarised, light settings): 12 to 16 s each on 16 vCPUs (AMD EPYC).", "r²SCAN relaxation (10 atoms, 224 k-points, 5 steps): 17 s on 4 vCPUs (AMD EPYC).", "r²SCAN single point with band energies, 2 runs (10 atoms, 252 k-points): 7 s (bands at 148 k-points) and 14 s (bands at 441 k-points) on 16 vCPUs (AMD EPYC).", "r²SCAN single point with band energies, 2 runs (10 atoms, 252 k-points): 12 s (bands at 20 k-points) and 13 s (bands at 19 k-points) on 4 vCPUs (AMD EPYC).", "Together these used 26 vCPU-minutes."]}}